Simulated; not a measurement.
{"formula": "NaH6TeO6F", "space_group": "R3", "property": "a calculation that gave no result", "of": {"calculation": "band gap's change with temperature"}, "method": {"name": "the non-adiabatic theory of Allen, Heine and Cardona, with r²SCAN's electrons and harmonic phonons from displaced atoms in a supercell", "program": "VASP 6.6.1, and our DFT code for the ground state and the response to a field"}, "notes": ["The remaining notes are on the crystal's structure and ground state.", "The gap in r²SCAN+rVV10 is typically 20 to 30% too narrow, by our tests."], "structure": {"cell": {"a": 5.929, "c": 13.414}, "sites": [["Na", "3a", 0, 0, 0], ["H", "9b", 0.016, 0.5404, 0.8991], ["H", "9b", 0.1091, 0.4097, 0.463], ["Te", "3a", 0, 0, 0.3715], ["O", "9b", 0.0208, 0.7391, 0.2938], ["O", "9b", 0.0978, 0.3748, 0.1196], ["F", "3a", 0, 0, 0.8214]], "relaxed_in": "r²SCAN+rVV10", "starting_structure": "a calculated one from the Materials Project"}, "ground_state": {"method": "r²SCAN+rVV10", "program": "our DFT code", "energy_above_hull_meV_per_atom": 0, "magnetic_order": "none"}, "notes_on_the_results": {"notes": ["In r²SCAN it has an imaginary phonon, of 7i meV, away from Γ, so there are no harmonic vibrations to average over. So soft a mode depends on the functional and the meshes, and needn't mean that the crystal distorts. That phonon's wave vector is (0, 0, 1.5), in the reciprocal axes of the cell that is given.", "The vibrations are calculated without rVV10, in the cell that was relaxed with it, so this may come from the calculation and not from the crystal."]}, "run_times": {"this_calculation": ["Our DFT code, r²SCAN single point (15 atoms, 4×4×4 k-mesh): 8 s on 4 vCPUs (AMD EPYC).", "Our DFT code, r²SCAN DFPT permittivity and Born charges with their ground state (15 atoms, 4×4×4 k-mesh, further k-points of its own for the field's response): 8 s on 16 vCPUs (AMD EPYC).", "The learned potential PET-OMAD, relaxation, and quasi-harmonic phonons in supercells (15-atom unit cell): 92 s on 4 vCPUs (Intel Xeon).", "Our DFT code, r²SCAN+rVV10 single point, 4 runs (15 atoms, 7×7×7 k-mesh): 4 to 12 s each on 16 vCPUs, summing to 29 s.", "Our DFT code, r²SCAN+rVV10 single point with band energies, 4 runs (15 atoms, 4×4×4 k-mesh, bands at 45 k-points): 14 to 16 s each on 4 vCPUs (AMD EPYC), summing to 60 s."]}}